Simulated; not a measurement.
{"formula": "KLiMnS2", "space_group": "I-4m2", "property": "electric field gradients and quadrupole couplings", "method": {"name": "r²SCAN", "program": "dft", "known_error": "In our tests on 74 crystals, none a known magnet or with a U, 83 quadrupole couplings lay typically 10% from the measured ones, but small ones can be far off, and in four salts with nearly degenerate d orbitals Fe's Mössbauer splittings were mostly 1.6 to 3 times too large."}, "notes": ["The gradients are for atoms at rest. Vzz is the tensor's principal value of largest size. A coupling is the size of eQVzz/h, for the isotope's tabulated quadrupole moment Q (Stone, IAEA, INDC(NDS)-0833, 2021).", "The gradients are those of the magnetic state, whose order, uneven filling of the orbitals or slight distortion can give a site a gradient or an asymmetry that the structure's symmetry forbids. Where it makes a site's atoms differ, the largest is given. An NQR line leaves out the hyperfine field of that order, which would split it.", "The remaining notes are on the crystal's structure and ground state.", "r²SCAN can choose the wrong magnetic order, or give one to a crystal that really has none."], "caution": "The crystal's structure or ground state is in some doubt; see the notes after the results.", "values": {"sites": {"K": {"Vzz_1e21_V_per_m2": -0.08, "asymmetry": 0.04, "isotope": "39K", "quadrupole_coupling_size_MHz": 0.116, "highest_NQR_line_MHz": 0.058}, "Li": {"Vzz_1e21_V_per_m2": -0.007, "asymmetry": 0.02, "isotope": "7Li", "quadrupole_coupling_size_MHz": 0.0063, "highest_NQR_line_MHz": 0.0032}, "Mn": {"Vzz_1e21_V_per_m2": 2.09, "asymmetry": 0.0, "Vzz_axis": "along c", "isotope": "55Mn", "quadrupole_coupling_size_MHz": 16.7, "highest_NQR_line_MHz": 5.0}, "S": {"Vzz_1e21_V_per_m2": 3.29, "asymmetry": 0.51, "isotope": "33S", "quadrupole_coupling_size_MHz": 5.52, "highest_NQR_line_MHz": 2.88}}}, "structure": {"cell": {"a": 4.023, "c": 13.163}, "sites": [["K", "2a", 0, 0, 0], ["Li", "2c", 0, 0.5, 0.25], ["Mn", "2d", 0, 0.5, 0.75], ["S", "4e", 0, 0, 0.3508]], "relaxed_in": "r²SCAN", "starting_structure": "a calculated one from the Materials Project"}, "ground_state": {"method": "r²SCAN", "program": "dft", "energy_above_hull_meV_per_atom": 0, "magnetic_order": "antiferromagnetic"}, "notes_on_the_results": {"notes": ["By Löwdin's projections, Mn's d orbitals hold 5.45 electrons, and dxy + dx²−y² − (dxz + dyz)/2 − dz² is +0.03, with z along the axis of Vzz. These counts move charge from anions to cations, so they compare only between sites with like neighbours, and to about 0.03 electron. A positive imbalance makes Vzz more positive, but uneven p orbitals, which aren't counted, often outweigh it.", "The remaining notes are on the crystal's structure and ground state.", "Without a U, the gap in r²SCAN of a compound with moments on an open d shell can be several times too narrow."]}, "run_times": {"this_property": ["r²SCAN single point with electric field gradients (10 atoms, 200 k-points, spin-polarised): 54 s on 4 vCPUs (Intel Xeon).", "r²SCAN single point (10 atoms, 200 k-points, spin-polarised): 78 s on 4 vCPUs (Intel Xeon).", "Together these used 8.8 vCPU-minutes."]}}